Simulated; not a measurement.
{"formula": "Al11O15N", "space_group": "P1", "property": "refractive index and optical absorption", "method": {"name": "r²SCAN by independent particles, moved to HSE06's gap, without excitons, local fields, phonons or spin–orbit coupling", "program": "dft", "known_error": "In our tests on 54 crystals with direct gaps over 1.2 eV, it missed the refractive index measured below the gap by 3% on average, while Abbe numbers were about a quarter too high, and absorption near the edge was often only half the measured."}, "notes": ["But for a few atoms, the crystal's cell is nearly 2 copies of a smaller one. The smaller cell's bands and phonon branches are folded into this one's zone, so a gap may be direct, or a state or mode lie at Γ, only by that folding.", "The remaining notes are on the crystal's structure and ground state.", "The gap in r²SCAN is typically 20 to 30% too narrow, by our tests."], "values": {"refractive_index_at_long_wavelengths": 1.72, "electronic_permittivity": 2.94, "refractive_index_at_589_nm": 1.73, "refractive_index_at_589_nm_by_polarisation": {"at 36° from a": 1.72, "at 27° from b": 1.73, "at 40° from c": 1.73}, "birefringence_at_long_wavelengths": 0.013, "birefringence_at_589_nm": 0.013, "abbe_number": 76, "onset_of_direct_absorption_at_1_per_μm_eV": 6.27, "onset_above_band_gap_eV": 0.31, "onset_of_direct_absorption_at_10_per_μm_eV": 8.05, "direct_absorption_at_589_nm_per_μm": 0, "efficiency_of_an_ideal_solar_cell_0.5_μm_thick_by_direct_absorption_percent": 0.0}, "structure": {"cell": {"a": 5.58, "b": 5.642, "c": 7.872, "alpha": 89.84, "beta": 88.85, "gamma": 89.77}, "sites": [["Al", "1a", 0, 0, 0], ["Al", "1a", 0.0009, 0.4875, 0.0002], ["Al", "1a", 0.0144, 0.2455, 0.6168], ["Al", "1a", 0.031, 0.7396, 0.3555], ["Al", "1a", 0.2668, 0.2421, 0.2383], ["Al", "1a", 0.2721, 0.7498, 0.7372], ["Al", "1a", 0.5007, 0.745, 0.1191], ["Al", "1a", 0.5196, 0.2359, 0.8568], ["Al", "1a", 0.5342, 0.002, 0.4845], ["Al", "1a", 0.5327, 0.4884, 0.4743], ["Al", "1a", 0.7596, 0.7499, 0.7381], ["O", "1a", 0.0163, 0.9745, 0.7453], ["O", "1a", 0.0171, 0.5157, 0.7461], ["O", "1a", 0.0349, 0.4869, 0.2279], ["O", "1a", 0.0364, 0.9951, 0.2283], ["O", "1a", 0.2419, 0.7405, 0.9781], ["O", "1a", 0.2483, 0.2436, 0.9927], ["O", "1a", 0.2811, 0.2466, 0.4818], ["O", "1a", 0.283, 0.7342, 0.4968], ["O", "1a", 0.4969, 0.4889, 0.245], ["O", "1a", 0.4974, 0.9958, 0.2508], ["O", "1a", 0.516, 0.5079, 0.7297], ["O", "1a", 0.753, 0.2488, 0.4988], ["O", "1a", 0.7619, 0.7383, 0.4897], ["O", "1a", 0.7753, 0.7425, 0.9853], ["O", "1a", 0.7877, 0.2458, 0.972], ["N", "1a", 0.5149, 0.9736, 0.727]], "relaxed_in": "r²SCAN", "starting_structure": "a calculated one from the Materials Project"}, "ground_state": {"method": "r²SCAN", "program": "dft", "energy_above_hull_meV_per_atom": 53, "magnetic_order": "none"}, "notes_on_the_results": {"notes": ["Every transition is moved up by 0.91 eV, which makes the least direct gap 5.96 eV, as in HSE06. That is also its band gap.", "The transition across r²SCAN's least direct gap, at Γ, is weak: its Kane energy 2|p|²/m is 0.80 eV, as a mean over polarisations. The first transition at that point whose mean Kane energy is 1 eV or more lies 0.53 eV higher.", "Direct absorption that is under 1 per μm, but can still matter in a thick piece, begins at the least direct gap of 5.96 eV.", "Some polarisation reaches 1 per μm at 6.03 eV, and at 6.85 eV all of them do, a spread of 0.82 eV. The first polarisation lies at 32° from a and the last at 34° from b, 79° apart.", "The onsets share the error of HSE06's gap. In our tests on crystals other than halides to which it gave 4 to 6 eV, HSE06 missed 14 measured band gaps by 0.4 eV on average, nearly always too narrow, and 28 edges of absorption by as much, either way."]}, "run_times": {"this_property": ["HSE06 single point with band energies (27 atoms, 24 k-points, bands at 1 k-point): 58 s on 16 vCPUs (AMD EPYC).", "r²SCAN single point with independent-particle optics, 2 runs (27 atoms, 64 k-points): 15 s (1 k-point for the optics, 44 empty bands) and 3.0 min (63 empty bands) on 16 vCPUs (AMD EPYC).", "Together these used 67 vCPU-minutes."]}}